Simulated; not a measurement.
{"formula": "Sc3HfAu4", "space_group": "R-3m", "property": "plasma frequency and Fermi velocity", "method": {"name": "r²SCAN", "program": "The DFT code and BoltzTraP2 26.3.1", "known_error": "In our tests on 28 metals, its plasma frequencies missed the measured ones by 13% in the median and were mostly too high, most of all in the magnets Fe and FeSn, at 1.7 and 2.6 times the measured."}, "notes": ["BoltzTraP2 interpolated the bands from 1030 irreducible k-points. The sums over the Fermi surface are at 300 K, without spin–orbit coupling. The plasma frequency is Drude's, unscreened. All electrons are taken to have one mean free path λ, which isn't calculated. Correlations that make electrons heavier are left out."], "structure": {"cell": {"a": 4.791, "c": 23.47}, "sites": [["Sc", "3a", 0, 0, 0], ["Sc", "6c", 0, 0, 0.2526], ["Hf", "3b", 0, 0, 0.5], ["Au", "6c", 0, 0, 0.1287], ["Au", "6c", 0, 0, 0.3775]], "relaxed_in": "r²SCAN", "starting_structure": "a calculated one from the Alexandria database"}, "values": {"plasma_frequency_eV": 4.63, "rms_fermi_velocity_1e5_m_per_s": 4.73, "resistivity_times_mean_free_path_1e-16_ohm_m2": 11.7, "lowest_plasma_frequency_eV": 4.52, "highest_plasma_frequency_eV": 4.68, "resistivity_times_mean_free_path_along_best_axis_1e-16_ohm_m2": 11.6, "resistivity_times_mean_free_path_along_worst_axis_1e-16_ohm_m2": 12.0}, "ground_state": {"method": "r²SCAN", "program": "dft", "energy_above_hull_meV_per_atom": 46, "magnetic_order": "none"}, "notes_on_the_results": {"notes": ["The plasma frequency is 4.68 eV in the ab plane and 4.52 along c, with a root mean square of 4.63. On their own k-mesh, these sums have 0.71 states per eV and atom at the Fermi level.", "The resistivity times λ is 11.6 × 10⁻¹⁶ Ω m² in the ab plane and 12.0 along c, with a harmonic mean of 11.7."]}, "run_times": {"this_property": ["r²SCAN single point with band energies, 2 runs (8 atoms, 256 k-points): 18 s (bands at 58 k-points) and 26 s (bands at 144 k-points) on 4 vCPUs (AMD EPYC).", "r²SCAN single point with band energies, 5 runs (8 atoms, 256 k-points): from 9 s (bands at 396 k-points) to 22 s (bands at 1,030 k-points) on 16 vCPUs (AMD EPYC), summing to 82 s.", "BoltzTraP2, band interpolation and Boltzmann transport, 4 runs (8 atoms, 7 bands): from 6 s (58 irreducible k-points) to 22 s (1,030 irreducible k-points) on 4 vCPUs (AMD EPYC), summing to 46 s.", "Together these used 28 vCPU-minutes."]}}